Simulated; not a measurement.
{"formula": "Ba3CaF8", "space_group": "I4/mmm", "property": "band gap under pressure", "method": {"name": "r²SCAN, from cells of slightly less and more volume with the shape and atoms relaxed, at 0 K", "program": "dft", "known_error": "In our tests of r²SCAN on nine mostly stiff crystals without moments, the gap's dE/d ln V was on average 1.0 eV from the measured one and its dE/dP 7 meV per GPa, though a soft crystal's error per GPa can be many times that."}, "notes": ["The remaining notes are on the crystal's structure and ground state.", "The gap of a halide in r²SCAN is typically 25 to 35% too narrow, by our tests."], "caution": "Some of these results are doubtful; see the notes after them.", "structure": {"cell": {"a": 6.019, "c": 11.979}, "sites": [["Ba", "2a", 0, 0, 0], ["Ba", "4d", 0, 0.5, 0.25], ["Ca", "2b", 0, 0, 0.5], ["F", "16m", 0.2343, 0.2343, 0.382]], "relaxed_in": "r²SCAN", "starting_structure": "a calculated one from the Alexandria database"}, "values": {"gap_slope_with_pressure_meV_per_GPa": null, "gap_slope_with_log_volume_eV": null, "least_direct_gap_slope_with_log_volume_eV": null, "hydrostatic_bulk_modulus_GPa": 66.1}, "ground_state": {"method": "r²SCAN", "program": "dft", "energy_above_hull_meV_per_atom": 38, "band_gap_eV": 7.11, "magnetic_order": "none"}, "notes_on_the_results": {"notes": ["With 2% less and more volume (steps of 0.02 in ln V), and the shape and atoms relaxed, the pressure changes by +1.38 and −1.26 GPa, which is a bulk modulus of 66.1 GPa. Each 1% of volume changes a by 0.33% and c by 0.34%.", "The r²SCAN gap changes by +44 meV when squeezed and by −54 meV when stretched. Those make no single slope. The squeezed side alone gives a dE/d ln V of −2.22 eV and the stretched side −2.72, and neither counts as a result.", "The least direct gap changes by +12 meV when squeezed and by −47 meV when stretched. Those make no single slope. The squeezed side alone gives a dE/d ln V of −0.62 eV and the stretched side −2.34, and neither counts as a result."]}, "run_times": {"this_property": ["r²SCAN relaxation in a fixed cell, 5 runs (12 atoms, 200 k-points): from 6 s (1 step) to 9 s (3 steps) on 16 vCPUs (AMD EPYC), summing to 36 s.", "r²SCAN single point with band energies, 3 runs (12 atoms, 75 k-points): from 9 s to 14 s (both of those: bands at 38 k-points) on 4 vCPUs (AMD EPYC), summing to 32 s.", "Together these used 12 vCPU-minutes."]}}